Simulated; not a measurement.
{"material": "amorphous SiO₂/largely crystalline HfO₂ with an oxide layer of 75% Mg and 25% Ga", "family": "dipole layers between amorphous silica and largely crystalline hafnia", "design": {"dopant": "Ga", "codopant": "Mg", "share": 75}, "added_cations_1e14_per_cm2": {"Ga": 1.81, "Mg": 5.44}, "method": "Learned potentials made this structure. NEP89 quenched the two films, and PET-MAD relaxed them, and then, with every mass set to 25 u, melted the middle of the stack at 5000 K, held it at 3200 K for 4.5 ps, cooled it to 1400 K in 9 ps and then to 100 K, and relaxed it. r²SCAN at 500 eV (PAW, Γ point, dipole correction) then relaxed it for up to 12 steps, towards 0.12 eV/Å. Atoms tagged 0 stayed where the potentials put them, and those tagged 2 moved as one body. The undoped stacks' and crystalline oxides' values were calculated beforehand in the DFT code, with the same PAW files. A threshold shift is the vacuum step of a blank, which is the same stack with a layer of HfO₂, less this stack's.", "check_against_measurements": "This method missed its check: for six elements, differences between mean shifts were 0.32 V off, where 0.25 was allowed and predicting no change gives 0.44. That supports a large change's direction, and not its size. The other quantities are unchecked. No measured shift was compared for Ga.", "limits": "There is no silicon channel, gate metal or fixed charge, and the layer was put at the interface by hand. The potentials have no explicit long-range electrostatics. PET-MAD's energies favour large dipoles more than r²SCAN's do, so it probably exaggerates differences between layers. The slab's free faces can set its gap. The melt's height is fixed by an assumed volume for each oxide, which the added thickness mostly repeats.", "note": "This is one small glass. Its step scatters from glass to glass by 0.6 to 1.2 V, depending on the layer, so only the mean of many is a prediction. A state's shares are as the DFT code divides it among the atoms, and another division would give other shares.", "zero_of_the_shifts": "The blank only adds HfO₂ to HfO₂, which should shift nothing, yet its vacuum step lies 0.26 ± 0.05 V from that of the stack with no layer, for an unknown cause. So the zero of these shifts is unsure by about that much, and those from the blank were mostly more negative than the measured ones. This layer's mean shift is negative from the blank and positive from the stack with no layer, so the calculation doesn't show which way it moves a threshold.", "threshold_shift_of_all_cells_V": {"mean": -0.257, "standard_error": 0.077, "cells": 128, "mean_from_the_stack_with_no_layer": 0.007}, "r2SCAN": {"vacuum_step_hafnia_less_silica_eV": -0.831, "slab_gap_eV": 3.99, "highest_filled_state_shares": {"O": 0.95, "Si": 0.0, "Hf": 0.05, "Mg": 0.0, "Ga": 0.0}, "lowest_empty_state_shares": {"O": 0.57, "Si": 0.12, "Hf": 0.02, "Mg": 0.03, "Ga": 0.26}, "threshold_shift_V": -0.224, "largest_force_left_eV_per_angstrom": 0.11, "dopants": {"Ga": {"effective_coordination_number": 3.78, "oxygen_bond_angstrom": 1.869, "share_of_its_oxygens_on_Si": 0.5, "share_of_its_oxygens_on_Hf": 0.5}, "Mg": {"effective_coordination_number": 4.22, "oxygen_bond_angstrom": 2.004, "share_of_its_oxygens_on_Si": 0.73, "share_of_its_oxygens_on_Hf": 0.5}}, "Si_O_Si_bridges": 36, "oxygens_on_one_Si": 23, "O_O_bonds": 0}, "structure_from_the_learned_potentials": {"cell_angstrom": [10.5, 10.5, 28.0], "elements": "O Si O O O Si Si Si Si O O Si O O Si O O Si O O O Si O O O O O Si Si Si O O O O O Si O Si O Si O O O Si Si O O O Si Si O O Si O Si O O O O O O Si O O Si O O O O O O Si Hf O O Hf O Hf O Hf O O Hf O Hf O O O O O Hf Hf Hf O O Hf O O O Hf O Hf O Hf O O O O Hf Hf Hf Hf O Hf O O O Hf O O O O O Hf O Hf O O O O Hf O O O O Hf O O O O O Hf O O Mg O O Ga O O O Mg O O O O Mg Mg Mg Ga Mg", "tags": "00010110100001111010110111100011010001011100000110011110100001100101011122221121112222111111222122112222111122111222211221212211111221112122221111111111111111111", "positions_angstrom": [[9.705, 2.914, 5.152], [5.353, 4.503, 6.563], [2.316, 9.972, 5.677], [3.106, 0.543, 12.393], [0.91, 6.389, 7.493], [8.618, 9.893, 10.763], [5.928, 8.297, 10.107], [0.956, 6.766, 5.894], [1.386, 4.132, 15.09], [6.154, 0.969, 7.759], [7.594, 1.298, 5.59], [10.492, 2.656, 8.303], [0.578, 3.699, 7.207], [7.634, 8.736, 9.812], [1.648, 0.536, 11.76], [1.869, 6.786, 10.311], [1.54, 10.042, 10.409], [9.18, 1.547, 5.929], [5.269, 9.651, 9.636], [6.654, 5.392, 6.184], [9.252, 2.955, 12.079], [10.031, 6.251, 13.735], [1.204, 1.643, 8.68], [9.437, 7.277, 14.837], [7.706, 0.346, 11.58], [0.626, 0.02, 12.907], [6.204, 4.361, 10.726], [7.882, 5.614, 7.189], [3.874, 9.891, 6.214], [2.011, 6.292, 8.678], [0.174, 4.986, 14.486], [7.918, 6.219, 10.321], [5.508, 2.968, 6.046], [3.483, 4.674, 11.482], [10.183, 0.298, 5.579], [0.75, 9.684, 6.142], [4.953, 0.424, 5.511], [8.521, 7.346, 9.317], [9.308, 1.839, 7.527], [2.126, 5.134, 10.831], [9.666, 0.044, 9.707], [1.152, 2.01, 11.298], [0.666, 5.363, 5.07], [6.073, 1.426, 6.193], [3.725, 6.947, 6.376], [9.153, 5.271, 6.345], [5.13, 4.514, 8.184], [2.243, 4.748, 9.224], [0.025, 3.166, 11.183], [10.303, 4.247, 5.886], [4.221, 5.457, 5.918], [9.997, 3.336, 9.653], [0.703, 0.116, 9.096], [6.878, 7.683, 13.967], [6.553, 5.296, 9.468], [3.804, 10.355, 7.778], [7.084, 2.915, 13.537], [2.442, 7.147, 5.44], [4.506, 8.368, 6.139], [0.769, 9.697, 7.776], [0.193, 8.203, 5.677], [5.378, 7.918, 13.377], [5.894, 7.998, 11.72], [7.91, 7.113, 7.84], [4.909, 0.551, 8.728], [9.261, 8.721, 11.722], [7.689, 4.542, 8.41], [4.408, 1.719, 9.638], [3.37, 6.848, 7.972], [0.661, 6.974, 12.774], [10.074, 7.59, 9.508], [5.829, 2.912, 14.537], [0.908, 6.626, 22.491], [0.9, 2.623, 20.923], [0.908, 5.149, 21.107], [4.406, 1.372, 22.503], [5.765, 1.454, 15.43], [0.842, 4.17, 18.518], [2.658, 5.475, 22.923], [2.612, 10.319, 17.383], [9.178, 1.184, 14.641], [4.927, 9.4, 13.798], [6.156, 4.035, 21.397], [6.158, 0.223, 22.93], [0.904, 1.368, 22.503], [7.904, 10.402, 21.109], [8.253, 0.902, 17.766], [0.55, 6.048, 18.386], [4.49, 9.597, 17.183], [9.66, 8.775, 19.177], [4.301, 5.695, 16.136], [4.326, 2.929, 18.74], [7.906, 6.624, 22.494], [4.403, 7.872, 20.916], [0.906, 10.404, 21.102], [7.702, 7.283, 15.844], [2.655, 2.665, 22.878], [7.901, 2.625, 20.918], [4.47, 2.621, 13.623], [6.338, 0.022, 17.366], [6.159, 7.915, 22.871], [7.905, 1.373, 22.502], [4.407, 10.4, 21.114], [2.656, 4.033, 21.402], [8.34, 6.431, 17.499], [5.904, 1.573, 18.431], [3.007, 1.471, 18.235], [7.837, 8.996, 16.897], [6.156, 9.286, 21.399], [9.655, 9.289, 21.388], [4.123, 0.656, 14.071], [0.715, 0.952, 14.686], [0.955, 9.092, 17.227], [4.407, 6.619, 22.498], [2.65, 7.918, 22.868], [9.648, 2.669, 22.879], [7.902, 7.874, 20.908], [1.011, 7.854, 18.771], [0.2, 0.998, 16.676], [9.657, 5.48, 22.921], [4.405, 5.148, 21.108], [4.372, 4.11, 17.22], [9.656, 7.92, 22.858], [7.716, 7.67, 18.848], [4.403, 2.621, 20.918], [2.655, 9.286, 21.394], [2.745, 8.998, 19.177], [6.048, 6.722, 19.194], [3.245, 6.785, 17.594], [2.783, 4.912, 14.883], [4.587, 7.854, 18.563], [9.657, 0.225, 22.919], [6.156, 5.473, 22.922], [9.55, 3.677, 19.264], [2.616, 0.292, 15.348], [7.712, 2.833, 18.71], [2.652, 0.223, 22.922], [6.303, 9.292, 19.052], [7.906, 5.152, 21.106], [0.908, 7.874, 20.905], [6.153, 2.666, 22.872], [9.654, 4.037, 21.402], [1.062, 3.769, 16.631], [8.168, 3.374, 16.852], [7.731, 4.212, 12.168], [2.645, 4.004, 19.334], [5.718, 7.092, 16.543], [9.046, 1.932, 16.304], [1.387, 2.708, 14.282], [0.786, 4.581, 11.502], [5.57, 4.476, 14.918], [4.075, 4.731, 13.349], [6.164, 3.894, 19.317], [4.433, 6.69, 13.731], [8.747, 5.76, 12.852], [5.74, 6.841, 9.392], [7.858, 7.375, 12.304], [4.474, 3.572, 9.915], [8.284, 1.525, 12.968], [0.314, 7.751, 11.205], [9.654, 9.959, 17.523]]}, "structure_after_r2SCAN": {"cell_angstrom": [10.5, 10.5, 28.0], "elements": "O Si O O O Si Si Si Si O O Si O O Si O O Si O O O Si O O O O O Si Si Si O O O O O Si O Si O Si O O O Si Si O O O Si Si O O Si O Si O O O O O O Si O O Si O O O O O O Si Hf O O Hf O Hf O Hf O O Hf O Hf O O O O O Hf Hf Hf O O Hf O O O Hf O Hf O Hf O O O O Hf Hf Hf Hf O Hf O O O Hf O O O O O Hf O Hf O O O O Hf O O O O Hf O O O O O Hf O O Mg O O Ga O O O Mg O O O O Mg Mg Mg Ga Mg", "tags": "00010110100001111010110111100011010001011100000110011110100001100101011122221121112222111111222122112222111122111222211221212211111221112122221111111111111111111", "positions_angstrom": [[9.705, 2.914, 5.152], [5.353, 4.503, 6.563], [2.316, 9.972, 5.677], [3.116, 0.55, 12.312], [0.91, 6.389, 7.493], [8.578, 9.953, 10.722], [5.918, 8.304, 10.08], [0.956, 6.766, 5.894], [1.409, 4.316, 15.042], [6.154, 0.969, 7.759], [7.594, 1.298, 5.59], [10.492, 2.656, 8.303], [0.578, 3.699, 7.207], [7.619, 8.754, 9.799], [1.623, 0.542, 11.77], [1.879, 6.823, 10.28], [1.426, 9.984, 10.445], [9.18, 1.547, 5.929], [5.265, 9.662, 9.625], [6.654, 5.392, 6.184], [9.26, 2.977, 12.064], [10.072, 6.405, 13.656], [1.204, 1.643, 8.68], [9.469, 7.484, 14.696], [7.662, 0.405, 11.535], [0.632, 0.072, 12.945], [6.216, 4.386, 10.731], [7.882, 5.614, 7.189], [3.874, 9.891, 6.214], [2.011, 6.292, 8.678], [0.191, 5.171, 14.46], [7.925, 6.243, 10.298], [5.508, 2.968, 6.046], [3.51, 4.773, 11.458], [10.183, 0.298, 5.579], [0.75, 9.684, 6.142], [4.953, 0.424, 5.511], [8.534, 7.374, 9.305], [9.308, 1.839, 7.527], [2.125, 5.185, 10.832], [9.613, 0.1, 9.65], [1.138, 2.001, 11.264], [0.666, 5.363, 5.07], [6.073, 1.426, 6.193], [3.725, 6.947, 6.376], [9.153, 5.271, 6.345], [5.13, 4.514, 8.184], [2.218, 4.754, 9.231], [0.039, 3.19, 11.179], [10.303, 4.247, 5.886], [4.221, 5.457, 5.918], [10.019, 3.366, 9.644], [0.663, 0.124, 9.086], [6.93, 7.798, 13.879], [6.569, 5.316, 9.473], [3.804, 10.355, 7.778], [7.085, 2.986, 13.486], [2.442, 7.147, 5.44], [4.506, 8.368, 6.139], [0.769, 9.697, 7.776], [0.193, 8.203, 5.677], [5.424, 8.048, 13.35], [5.86, 8.026, 11.686], [7.91, 7.113, 7.84], [4.909, 0.551, 8.728], [9.271, 8.82, 11.677], [7.689, 4.542, 8.41], [4.403, 1.726, 9.628], [3.37, 6.848, 7.972], [0.704, 7.089, 12.67], [10.075, 7.66, 9.484], [5.822, 3.052, 14.464], [0.934, 7.001, 22.388], [0.926, 2.998, 20.82], [0.934, 5.524, 21.004], [4.432, 1.747, 22.4], [5.765, 1.622, 15.402], [0.877, 4.505, 18.451], [2.683, 5.85, 22.82], [2.664, 10.628, 17.315], [9.17, 1.321, 14.643], [5.005, 9.541, 13.756], [6.181, 4.41, 21.294], [6.184, 0.598, 22.826], [0.93, 1.744, 22.4], [7.93, 10.777, 21.006], [8.285, 1.243, 17.696], [0.648, 6.388, 18.265], [4.534, 9.902, 17.094], [9.684, 9.146, 19.088], [4.344, 6.011, 15.996], [4.359, 3.284, 18.636], [7.932, 7.0, 22.39], [4.428, 8.247, 20.812], [0.932, 10.779, 20.998], [7.782, 7.59, 15.788], [2.68, 3.04, 22.774], [7.927, 3.0, 20.814], [4.471, 2.72, 13.544], [6.36, 0.384, 17.267], [6.184, 8.29, 22.768], [7.931, 1.748, 22.398], [4.433, 10.775, 21.011], [2.682, 4.408, 21.298], [8.432, 6.8, 17.451], [5.949, 1.934, 18.342], [3.073, 1.798, 18.109], [7.854, 9.335, 16.797], [6.182, 9.662, 21.296], [9.681, 9.664, 21.284], [4.134, 0.769, 13.983], [0.712, 1.127, 14.675], [0.97, 9.424, 17.114], [4.432, 6.994, 22.395], [2.676, 8.293, 22.765], [9.674, 3.044, 22.776], [7.928, 8.25, 20.805], [1.01, 8.208, 18.672], [0.249, 1.336, 16.639], [9.683, 5.855, 22.818], [4.431, 5.524, 21.005], [4.422, 4.436, 17.106], [9.682, 8.295, 22.755], [7.739, 8.052, 18.765], [4.428, 2.996, 20.815], [2.68, 9.661, 21.29], [2.753, 9.335, 19.072], [6.086, 7.073, 19.072], [3.334, 7.125, 17.434], [2.802, 5.082, 14.806], [4.612, 8.191, 18.49], [9.683, 0.6, 22.816], [6.182, 5.848, 22.818], [9.562, 4.059, 19.165], [2.638, 0.5, 15.261], [7.734, 3.201, 18.611], [2.677, 0.598, 22.819], [6.314, 9.641, 18.967], [7.931, 5.527, 21.003], [0.934, 8.249, 20.801], [6.179, 3.041, 22.769], [9.68, 4.412, 21.299], [1.102, 4.015, 16.595], [8.181, 3.693, 16.725], [7.775, 4.282, 12.16], [2.692, 4.361, 19.235], [5.818, 7.336, 16.371], [9.09, 2.249, 16.233], [1.365, 2.881, 14.242], [0.821, 4.582, 11.524], [5.567, 4.618, 14.789], [4.095, 4.851, 13.315], [6.196, 4.264, 19.21], [4.442, 6.857, 13.754], [8.8, 5.847, 12.792], [5.742, 6.847, 9.372], [7.898, 7.444, 12.256], [4.502, 3.582, 9.937], [8.258, 1.565, 12.95], [0.382, 7.951, 11.14], [9.671, 10.309, 17.445]]}, "run_times": ["melt and quench of 2 cells with the learned potential PET-MAD, 64 runs (161 atoms): 2,047 to 5,762 s each on 4 vCPUs (AMD EPYC, Intel Xeon).", "r²SCAN relaxation, 128 runs (161 atoms): 95 to 1,109 s each on 16 vCPUs (AMD EPYC, Intel Xeon).", "HSE06 single point, 4 runs (161 atoms): 437 to 727 s each on 16 vCPUs (AMD EPYC, Intel Xeon)."]}